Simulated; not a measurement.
{"formula": "Ag4CuTe3Se8", "space_group": "C2/m", "property": "relaxed structure and formation energy", "method": {"name": "r²SCAN", "program": "dft", "known_error": "On compounds other than oxides and halides in our tests, it missed measured formation enthalpies by 0.06 eV per atom and volumes by 1.6% on average. Its competing phases and elements may have used any of our builds. Put on one zero, their energies agreed within 0.13 meV per atom in nine of ten, but about one magnetic run in fifty ended in another state."}, "notes": ["A learned potential took the relaxation's first steps, and DFT finished it. No distortion of lower symmetry was looked for, except any that an order of spins or orbitals brings, so the crystal may be unstable against one.", "The values with spin–orbit coupling rest on a further run, with no atom moved. All the others leave it out.", "The hull is built from a list of measured and predicted phases of these elements, in the same method. Most of those were relaxed by a learned potential and then loosely by DFT, which in a few left the potential's cell as it was.", "In our tests the cohesive energies of 22 transition metals missed by 0.4 eV per atom on average, and a compound carries its elements' errors in proportion.", "The states at the Fermi level are averaged over about 0.1 eV.", "A label such as Ag1 counts that element's sites, in the structure's order.", "The formation energy is relative to fcc Ag, fcc Cu, trigonal Te and trigonal Se.", "Our list of phases has no other structure of this formula, so none was compared."], "structure": {"cell": {"a": 13.77, "b": 8.17, "c": 7.911, "beta": 123.22}, "sites": [["Ag", "2a", 0, 0, 0], ["Ag", "2b", 0, 0.5, 0], ["Ag", "4f", 0.25, 0.25, 0.5], ["Cu", "2c", 0, 0, 0.5], ["Te", "2d", 0, 0.5, 0.5], ["Te", "4e", 0.25, 0.25, 0], ["Se", "4i", 0.2587, 0, 0.2997], ["Se", "4i", 0.279, 0, 0.78], ["Se", "8j", 0.0075, 0.2045, 0.734]], "relaxed_in": "r²SCAN", "before_relaxation": {"source": "a calculated one from the Alexandria database", "space_group": "C2/m", "cell": {"a": 13.879, "b": 8.239, "c": 7.919, "beta": 122.82}, "sites": [["Ag", "2a", 0, 0, 0], ["Ag", "2b", 0, 0.5, 0], ["Ag", "4f", 0.25, 0.25, 0.5], ["Cu", "2c", 0, 0, 0.5], ["Te", "2d", 0, 0.5, 0.5], ["Te", "4e", 0.25, 0.25, 0], ["Se", "4i", 0.2598, 0, 0.2943], ["Se", "4i", 0.2802, 0, 0.7796], ["Se", "8j", 0.0083, 0.2036, 0.7346]]}}, "values": {"formation_energy_eV_per_atom": -0.013, "energy_above_hull_meV_per_atom": 76, "cohesive_energy_eV_per_atom": 2.66, "band_gap_eV": 0.0, "states_at_fermi_level_per_eV_per_atom": 0.5, "unenhanced_sommerfeld_coefficient_mJ_per_K2_per_mol_of_atoms": 1.17, "density_g_per_cm3": 6.73, "volume_Å3_per_atom": 23.27, "magnetic_order": "none", "formation_energy_with_spin_orbit_eV_per_atom": -0.012, "band_gap_with_spin_orbit_eV": 0.0, "states_at_fermi_level_with_spin_orbit_per_eV_per_atom": 0.51, "dimensions_of_bonding": 3, "is_polar": false, "nearest_neighbours_Å": {"Cu–Se": 2.45, "Ag–Se": 2.55, "Te–Se": 2.79}, "neighbours": {"Ag1 and Ag3": "6 Se at 2.63 to 3.01 Å [AgSe₆ octahedron, uneven bonds, angles 75 to 105°]", "Ag2": "6 Se (2 at 2.55 and 4 at 3.24 Å, the nearest two 180° apart) [AgSe₆ octahedron, uneven bonds, angles 84 to 96°]", "Cu": "6 Se (4 at 2.45 and 2 at 3.22 Å)", "Te1 and Te2": "6 Se at 2.79 to 3.08 Å [TeSe₆ octahedron, angles 73 to 107°]", "Se1": "3 Ag (2 at 2.63 and 1 at 3.01 Å) and 3 Te (1 at 2.79 and 2 at 3.08 Å)", "Se2": "3 Ag (1 at 2.55 and 2 at 2.88 Å), 2 Te at 2.85 Å and 1 Cu at 3.22 Å", "Se3": "1 Cu at 2.45 Å, 3 Ag (1 at 2.73, 1 at 2.99 and 1 at 3.24 Å) and 2 Te at 2.83 and 3.01 Å"}, "shortest_distances_of_other_pairs_Å": {"Ag–Cu": 3.96}, "lowest_mixture_of_other_formulas": [{"formula": "Ag2TeSe3", "space_group": "Cc", "share_of_atoms": 0.625, "formation_energy_eV_per_atom": -0.082, "structure_is_by_analogy": true}, {"formula": "AgSe2", "space_group": "Pnnm", "share_of_atoms": 0.125, "formation_energy_eV_per_atom": -0.088, "structure_is_by_analogy": true}, {"formula": "CuSe", "space_group": "P-3m1", "share_of_atoms": 0.125, "formation_energy_eV_per_atom": -0.203, "structure_is_from": "our own calculations"}, {"formula": "Te2Se", "space_group": "C2", "share_of_atoms": 0.125, "formation_energy_eV_per_atom": -0.015, "structure_is_from": "our own calculations"}], "energy_above_that_mixture_meV_per_atom": 76}, "notes_on_the_results": {"notes": ["Through their 6 Se, Ag1 and Ag3 each share edges with 6 Ag, 2 Cu and 4 Te, and corners with 6 Te. Through its 6 Se, Ag2 shares edges with 6 Ag and 6 Te, and corners with 6 Cu. Through its 6 Se, Cu shares edges with 6 Ag and 6 Te, and corners with 6 Ag. Through its 6 Se, each Te shares edges with 6 Ag, 2 Cu and 4 Te, and corners with 6 Ag.", "No lower state came from starting with parallel spins. The first, coarse run had moments, which died in the relaxation."]}, "run_times": {"relaxation_and_ground_state": ["The learned potential PET-MAD, first guess at the structure, which DFT may not use (16 atoms): 14 s on 4 vCPUs (AMD EPYC).", "r²SCAN single point (16 atoms, 3×3×3 k-mesh, spin-polarised): 50 s on 4 vCPUs (Intel Xeon).", "r²SCAN single point, 4 runs (16 atoms): from 10 s (96 k-points, light settings) to 29 s (252 k-points) on 16 vCPUs (Intel Xeon), summing to 83 s.", "r²SCAN relaxation, 2 runs (16 atoms, 120 k-points, spin-polarised, 8 steps): 1.9 to 2.3 min each on 16 vCPUs (Intel Xeon).", "r²SCAN single point with band energies (16 atoms, 5×5×5 k-mesh, bands at 185 k-points): 45 s on 16 vCPUs (Intel Xeon).", "r²SCAN single point with density of states (16 atoms, 60 k-points, 480-point k-mesh for the density of states): 33 s on 16 vCPUs (Intel Xeon).", "r²SCAN+SOC single point with density of states (16 atoms, 60 k-points, 480-point k-mesh for the density of states): 2.2 min on 16 vCPUs (Intel Xeon).", "Together these used 2.5 vCPU-hours."]}}